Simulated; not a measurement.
{"formula": "NdB6", "space_group": "Pm-3m", "property": "plasma frequency and Fermi velocity", "method": {"name": "r²SCAN", "program": "Our DFT code and BoltzTraP2 26.3.1", "known_error": "In our tests on 28 metals, its plasma frequencies missed the measured ones by 13% in the median and were mostly too high, most of all in the magnets Fe and FeSn, at 1.7 and 2.6 times the measured."}, "notes": ["BoltzTraP2 interpolated the bands from 110 irreducible k-points. The sums over the Fermi surface are at 300 K, without spin–orbit coupling. The plasma frequency is Drude's, unscreened. All electrons are taken to have one mean free path λ, which isn't calculated. Correlations that make electrons heavier are left out.", "The remaining notes are on the crystal's structure and ground state.", "Nd is calculated as trivalent, with its 4f electrons held in the core, so their moment and levels are left out. Its PAW file is pslibrary's, regenerated with an added f projector that was set by agreement with VASP."], "structure": {"cell": {"a": 4.129}, "sites": [["Nd", "1a", 0, 0, 0], ["B", "6f", 0.1998, 0.5, 0.5]], "relaxed_in": "r²SCAN", "starting_structure": "a measured one from the Crystallography Open Database"}, "values": {"plasma_frequency_eV": 5.77, "rms_fermi_velocity_1e5_m_per_s": 11.1, "resistivity_times_mean_free_path_1e-16_ohm_m2": 17.1}, "ground_state": {"method": "r²SCAN", "program": "our DFT code", "energy_above_hull_meV_per_atom": 0, "magnetic_order_without_4f_moments": "none"}, "run_times": {"this_property": ["Our DFT code, r²SCAN single point with band energies, 3 runs (7 atoms, 686 k-points): from 5 s (bands at 56 k-points) to 8 s (bands at 320 k-points) on 4 vCPUs (AMD EPYC), summing to 19 s.", "BoltzTraP2, band interpolation and Boltzmann transport, 2 runs (7 atoms, 2 bands): 6 s (56 irreducible k-points) and 6 s (110 irreducible k-points) on 4 vCPUs (AMD EPYC).", "Together these used 2.1 vCPU-minutes."]}}